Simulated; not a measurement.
{"formula": "Cu2ZrSe3", "space_group": "P2_1/m", "property": "band gap under pressure", "method": {"name": "r²SCAN+rVV10, from cells of slightly less and more volume with the shape and atoms relaxed, at 0 K", "program": "dft", "known_error": "In our tests of r²SCAN on nine mostly stiff crystals without moments, the gap's dE/d ln V was on average 1.0 eV from the measured one and its dE/dP 7 meV per GPa, though a soft crystal's error per GPa can be many times that."}, "notes": ["Its molecules, chains or layers are only weakly bound to one another, so the modulus, and any slope per GPa, is rough.", "The remaining notes are on the crystal's structure and ground state.", "r²SCAN+rVV10 puts Cu's and Ag's filled d levels too high, so such a compound's gap is typically 0.6 to 1.1 eV too narrow, and can close."], "caution": "Some of these results are doubtful; see the notes after them.", "values": {"gap_slope_with_pressure_meV_per_GPa": -49.3, "gap_slope_with_log_volume_eV": 1.27, "least_direct_gap_slope_with_log_volume_eV": 0.85, "hydrostatic_bulk_modulus_GPa": 25.8}, "structure": {"cell": {"a": 6.99, "b": 3.777, "c": 10.033, "beta": 101}, "sites": [["Cu", "2e", 0.0574, 0.25, 0.424], ["Cu", "2e", 0.582, 0.25, 0.0835], ["Zr", "2e", 0.2465, 0.25, 0.7058], ["Se", "2e", 0.5907, 0.25, 0.8388], ["Se", "2e", 0.7245, 0.25, 0.4955], ["Se", "2e", 0.935, 0.25, 0.1767]], "relaxed_in": "r²SCAN+rVV10", "starting_structure": "a calculated one from the Alexandria database"}, "ground_state": {"method": "r²SCAN+rVV10", "program": "dft", "energy_above_hull_meV_per_atom": 45, "band_gap_eV": 0.47, "magnetic_order": "none"}, "notes_on_the_results": {"notes": ["With 2% less and more volume (steps of 0.02 in ln V), and the shape and atoms relaxed, the pressure changes by +0.58 and −0.45 GPa, which is a bulk modulus of 25.8 GPa. Each 1% of volume changes a by 0.58%, b by 0.10% and c by 0.44%, and the angles too.", "The r²SCAN+rVV10 gap changes by −26 meV when squeezed and by +25 meV when stretched, so dE/d ln V is 1.27 eV and dE/dP is −49.3 meV per GPa.", "The least direct gap changes by −16 meV when squeezed and by +18 meV when stretched, so its dE/d ln V is 0.85 eV and its dE/dP is −32.9 meV per GPa.", "A slope of under 1 eV in the volume is within the method's error, so even its sign is unsure.", "The remaining notes are on the crystal's structure and ground state.", "The crystal lies 45 meV per atom above another structure of this formula, one built by analogy with a form of Cu₂ZrTe₃, in space group C2/m."]}, "run_times": {"this_property": ["r²SCAN+rVV10 relaxation in a fixed cell, 9 runs (12 atoms, 150 k-points): from 16 s (4 steps) to 51 s (5 steps) on 16 vCPUs, summing to 4.3 min.", "r²SCAN+rVV10 single point with band energies, 3 runs (12 atoms, 80 k-points): from 7 s (bands at 47 k-points) to 14 s (bands at 46 k-points) on 16 vCPUs, summing to 32 s.", "Together these used 78 vCPU-minutes."]}}